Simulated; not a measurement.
{"formula": "MgZrPt", "space_group": "Pnma", "property": "optical response and colour of a metal", "method": {"name": "r²SCAN", "program": "dft", "known_error": "In our tests on 21 metals, its reflectance near 633 nm missed the measured one by 4 percentage points in the median, but by 19 to 28 in copper, TiN and AuAl₂, and in an earlier test by 38 in VN."}, "notes": ["The spectrum is that of independent particles, without local fields or spin–orbit coupling. The free electrons' damping isn't calculated, but taken as 0.1 eV. The transitions between bands are smeared by 0.1 eV, and their lifetimes, which would smooth peaks and dips, are left out.", "A reflectance is a flat surface's at normal incidence, and the colour is that of its mirror reflection in daylight. They and ε are means over polarisations. The film is free-standing and has that mean ε, and the sunlight is AM1.5G. The sphere is far smaller than the wavelength, and a value for a range is a mean over photon energy.", "The lowest plasmon is taken as the first energy at which ε₁ rises through zero with an ε₂ under 2, or under 5 if that zero is sharp. The strongest peak of energy loss can lie far higher. Over 8 eV ε₁ often grazes zero, so the plasmon can be many eV wide, and another zero could have counted. Its energy hasn't been tested against measurement."], "structure": {"cell": {"a": 6.525, "b": 4.355, "c": 8.072}, "sites": [["Mg", "4c", 0.1381, 0.25, 0.0624], ["Zr", "4c", 0.0244, 0.25, 0.6738], ["Pt", "4c", 0.2267, 0.25, 0.3873]], "relaxed_in": "r²SCAN", "starting_structure": "a calculated one from the Alexandria database"}, "values": {"unscreened_plasma_energy_of_free_electrons_eV": 3.15, "least_unscreened_plasma_energy_over_polarisations_eV": 3.04, "polarisation_of_plasmon_and_onset": "none, as they are those of the mean ε", "lowest_plasmon_eV": 14.01, "interband_onset_eV": null, "reflectance_percent": {"450 nm": 50, "550 nm": 57, "633 nm": 59, "650 nm": 59}, "permittivity_at_633_nm": {"ε1": -5.0, "ε2": 20}, "interband_ε2": {"0.5 eV": 77, "0.75 eV": 57, "1 eV": 39, "1.25 eV": 30, "1.5 eV": 27, "2 eV": 19, "3 eV": 10, "5 eV": 8.3}, "plasmonic_quality_−ε1/ε2_at_633_nm": 0.25, "colour_CIELAB": {"L*": 80, "a*": 0, "b*": 6, "C*": 6}, "sunlight_absorbed_by_an_opaque_piece_percent": 40, "daylight_through_a_10_nm_film_percent": 26, "width_of_hyperbolic_range_eV": 0.0, "absorption_of_a_small_sphere_in_water_um2_per_um3": {"400 to 700 nm": 19, "700 to 1350 nm": 5.1}, "mean_interband_ε2_from_800_to_2500_nm": 44}, "ground_state": {"method": "r²SCAN", "program": "dft", "energy_above_hull_meV_per_atom": 36, "magnetic_order": "none"}, "notes_on_the_results": {"notes": ["The free electrons' plasma energy is 3.15 eV (3.1 along a, 3.4 along b and 3.0 along c). The mean ε₁ first rises through zero at 3.55 eV, but with an ε₂ of 8.0 that is too damped to count as a plasmon. The lowest zero that is sharp, or has little loss, is the plasmon at 14.01 eV.", "The mean ε₂ of the transitions between bands is already over 1 at 0.3 eV, the lowest energy that is looked at, so no onset is given. A clear window, in which it stays under 1 just above the plasmon, is looked for only where the plasmon lies under 5 eV.", "At 633 nm, by axis, ε is −10 + 19i along a, −0.80 + 16i along b and −3.8 + 23i along c. Depending on the polarisation, it reflects 65% along a, 51% along b and 59% along c, a contrast of 14 points.", "The absorption of a small sphere of it in water has no strong, clear peak between 0.5 and 5 eV, but rises to 51 μm² per μm³ by 5 eV. The sphere's plasmon needs ε₁ near −3.5 and a small ε₂.", "From 0.97 eV to 1.46 eV, ε₁ is negative for one polarisation and positive for another, and that is the widest of several such stretches. But to count as hyperbolic it has to be larger in size than ε₂ in both, and no such range is 0.05 eV wide. Within that stretch it comes nearest at 1.20 eV, where ε is −15 + 39i along a, −11 + 22i along b and 7.7 + 33i along c.", "The remaining notes are on the crystal's structure and ground state.", "The crystal lies 36 meV per atom above another structure of this formula, one built by analogy with a form of CaPtGa, in space group Pnma too but with its atoms arranged differently."]}, "run_times": {"this_property": ["r²SCAN single point with independent-particle optics (12 atoms, 280 k-points, 140-point k-mesh for the optics, 189 bands, k·p interpolation between the k-points): 2.1 min on 4 vCPUs (AMD EPYC)."]}}